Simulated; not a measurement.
{"formula": "Li3Fe2RhO6", "space_group": "C2/m", "property": "Bader charges", "method": {"name": "r²SCAN+U (U = 2.5 eV on Fe), with Bader's analysis of the density", "program": "our DFT code", "known_error": "In our tests on over 100 crystals, our DFT code's and VASP's mean charges of an element differed by 0.01 e in the median, and by about 0.3 e at most, in perchlorates, where our DFT code's match a calculation with all the electrons."}, "notes": ["A Bader charge is not an oxidation state: in a salt it's usually smaller, and in an alloy it also counts how the atoms share the space.", "Our own script averages the atoms' charges, and gives any maximum of the density on a bond between two like atoms of a non-metal or metalloid to those atoms.", "The remaining notes are on the crystal's structure and ground state.", "In our tests on oxides, the gap in r²SCAN with a U missed measured ones by 0.5 eV on average, and was about as often too wide as too narrow.", "r²SCAN+U can choose the wrong magnetic order, or give one to a crystal that really has none."], "structure": {"cell": {"a": 5.117, "b": 8.865, "c": 5.135, "beta": 109.34}, "sites": [["Li", "2a", 0, 0, 0], ["Li", "4g", 0, 0.3376, 0], ["Fe", "4h", 0, 0.167, 0.5], ["Rh", "2d", 0, 0.5, 0.5], ["O", "4i", 0.2409, 0, 0.7337], ["O", "8j", 0.2461, 0.3316, 0.7332]], "relaxed_in": "r²SCAN+U (U = 2.5 eV on Fe)", "starting_structure": "a guess, made by putting other elements into another crystal's structure, and relaxing or resizing it with learned potentials"}, "values": {"mean_charges_e": {"Li": 0.91, "Fe": 1.86, "Rh": 1.28, "O": -1.29}, "mean_basin_volumes_Å3": {"Li": 3.0, "Fe": 7.4, "Rh": 11.6, "O": 12.4}}, "ground_state": {"method": "r²SCAN+U", "program": "our DFT code", "energy_above_hull_meV_per_atom": 3, "magnetic_order": "antiferromagnetic"}, "run_times": {"this_property": ["Our DFT code, r²SCAN+U single point with Bader charges (24 atoms, 225 k-points, spin-polarised): 55 s on 16 vCPUs (Intel Xeon)."]}}